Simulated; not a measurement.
{"formula": "Rb2BiSbO4", "space_group": "C2", "property": "band gap", "method": {"name": "HSE06, without phonons or spin–orbit coupling, but for the values that name the coupling", "program": "dft", "known_error": "In our tests on 31 oxides and halides of Zn, Cd, Ga, In, Ge, Sn or Sb, HSE06's gap was nearly always narrower than the measured one, by 0.55 eV on average."}, "notes": ["The change that spin–orbit coupling makes to the gap is from HSE06 made self-consistent with it.", "Coordinates of k are in the reciprocal axes of the conventional cell."], "values": {"band_gap_eV": 3.01, "gap_type": "direct", "valence_top_at": "zone-boundary point k = (0, 1, 0)", "conduction_bottom_at": "zone-boundary point k = (0, 1, 0)", "least_direct_gap_eV": 3.01, "band_gap_with_spin_orbit_eV": 2.87, "gap_type_with_spin_orbit": "indirect, but nearly direct", "least_direct_gap_with_spin_orbit_eV": 2.88}, "structure": {"cell": {"a": 8.075, "b": 8.71, "c": 5.793, "beta": 123.8}, "sites": [["Rb", "2a", 0, 0, 0], ["Rb", "2b", 0, 0.2743, 0.5], ["Bi", "2a", 0, 0.5456, 0], ["Sb", "2b", 0, 0.734, 0.5], ["O", "4c", 0.1779, 0.5929, 0.4718], ["O", "4c", 0.1781, 0.6985, 0.9531]], "relaxed_in": "r²SCAN", "starting_structure": "a calculated one from the Open Quantum Materials Database"}, "ground_state": {"method": "r²SCAN", "program": "dft", "energy_above_hull_meV_per_atom": 7, "band_gap_eV": 2.38, "band_gap_with_spin_orbit_eV": 2.23, "magnetic_order": "none"}, "run_times": {"this_property": ["HSE06 single point with band energies (8 atoms, 60 k-points, bands at 2 k-points): 20 s on 16 vCPUs (Intel Xeon).", "HSE06 single point with band energies (8 atoms, 3×3×3 k-mesh, bands at 3 k-points): 29 s on 16 vCPUs (Intel Xeon).", "HSE06+SOC single point with band energies (8 atoms, 3×3×3 k-mesh, bands at 3 k-points): 81 s on 16 vCPUs (Intel Xeon).", "Together these used 35 vCPU-minutes."]}}